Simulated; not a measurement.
{"formula": "La3Au4Si4", "space_group": "Immm", "property": "electric field gradients and quadrupole couplings", "method": {"name": "r²SCAN", "program": "dft", "known_error": "These runs use's own PAW data, which differ from the ground state's."}, "notes": ["The gradients are for atoms at rest. Vzz is the tensor's principal value of largest size. A coupling is the size of eQVzz/h, for the isotope's tabulated quadrupole moment Q (Stone, IAEA, INDC(NDS)-0833, 2021). A site's number counts its element's sites in the structure's order.", "Spin–orbit coupling is left out, which can move the gradients at and beside Au. In our tests it moved some heavy elements' by next to nothing, and Bi's in Bi₂Se₃ by over half."], "caution": "Some of these results are doubtful; see the notes after them.", "structure": {"cell": {"a": 4.329, "b": 4.364, "c": 25.173}, "sites": [["La", "2a", 0, 0, 0], ["La", "4j", 0.5, 0, 0.1489], ["Au", "4i", 0, 0, 0.2501], ["Au", "4j", 0.5, 0, 0.4046], ["Si", "4i", 0, 0, 0.4524], ["Si", "4j", 0.5, 0, 0.3066]], "relaxed_in": "r²SCAN", "starting_structure": "a calculated one, made by putting other elements into a structure from the Materials Project or the Crystallography Open Database and relaxing it with the learned potential PET-OMat"}, "values": {"sites": {"La1": {"Vzz_1e21_V_per_m2": -3.49, "asymmetry": 0.33, "isotope": "139La", "quadrupole_coupling_size_MHz": 17.4, "highest_NQR_line_MHz": 3.68}, "La2": {"Vzz_1e21_V_per_m2": -1.53, "asymmetry": 0.1, "isotope": "139La", "quadrupole_coupling_size_MHz": 7.61, "highest_NQR_line_MHz": 1.63}, "Au1": {"Vzz_1e21_V_per_m2": -15.0, "asymmetry": 0.04, "Vzz_axis": "along c", "isotope": "197Au", "quadrupole_coupling_size_MHz": 199, "highest_NQR_line_MHz": 99.4}, "Au2": {"Vzz_1e21_V_per_m2": 34.3, "asymmetry": 0.01, "Vzz_axis": "along b", "isotope": "197Au", "quadrupole_coupling_size_MHz": 453, "highest_NQR_line_MHz": 227}, "Si1": {"Vzz_1e21_V_per_m2": 1.72, "asymmetry": 0.39}, "Si2": {"Vzz_1e21_V_per_m2": -0.56, "asymmetry": 0.43}}}, "ground_state": {"method": "r²SCAN", "program": "dft", "energy_above_hull_meV_per_atom": 0, "magnetic_order": "none"}, "notes_on_the_results": {"notes": ["By Löwdin's projections in the DFT code, Au1's d orbitals hold 9.57 electrons, and dxy + dx²−y² − (dxz + dyz)/2 − dz² is +0.05, with z along the axis of Vzz; Au2's d orbitals hold 9.51 electrons, and dxy + dx²−y² − (dxz + dyz)/2 − dz² is −0.07, with z along the axis of Vzz. These counts move charge from anions to cations, so they compare only between sites with like neighbours, and to about 0.03 electron. A positive imbalance makes Vzz more positive, but uneven p orbitals, which aren't counted, often outweigh it.", "The gradient at Au1 and Au2 is less sure than the known error says. Those of linear gold(I) were 11 to 38% too small, and those of square-planar gold(III) up to 1.9 mm/s off, most of all where the measured one is near zero.", "At La1, La2, Si1 and Si2, a coarser mesh of k-points may change the gradient by up to a quarter, or by 0.04 × 10²¹ V/m² where it is small."]}, "run_times": {"this_property": ["r²SCAN single point with electric field gradients (11 atoms, 880 k-points): 2.4 min on 4 vCPUs (Intel Xeon).", "r²SCAN single point with electric field gradients on a coarser k-mesh as a check (11 atoms, 400 k-points): 53 s on 4 vCPUs (Intel Xeon).", "r²SCAN single point (11 atoms, 400 k-points): 42 s on 4 vCPUs (AMD EPYC).", "Together these used 16 vCPU-minutes."]}}